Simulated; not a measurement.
{"series": "Ions by the loss of F from CFBrₙ, in the gas", "what_changes": "the number of Br ligands, n", "about": "These values are gathered from the members' own records, and the series may have further members that aren't given here. A pair of members is compared in the methods that have both. The methods disagree on it if two put it in opposite orders, each by more than any stated margin, and it's otherwise too close to tell if one is within that margin. Signs are counted likewise. A percentage is null where the mean size is within the margin. Agreement between methods doesn't show that they're right.", "quantities": [{"quantity": "the threshold at 0 K of dissociative attachment, with the electron on what is lost, in eV", "methods_and_checks": ["A threshold is the least energy that an electron has to bring for the parts at rest, with no barrier or resonance calculated, and a negative one means that the step gives out energy. Single points in PySCF, in a triple-zeta basis with diffuse functions (quadruple zeta for CCSD(T)), on ωB97X-D3(BJ) structures, with a shared spin–orbit shift and, unless the value is vertical, zero-point energy. A member may never have been made. Each ion has the lowest form that any start reached. Other isomers weren't searched for, and may lie lower. Thresholds of attachment aren't checked against measurements."], "members": [{"member": "e⁻ + CF → C + F⁻", "ωB97M-V": 2.4, "PBE0-D3(BJ)": 2.53, "r²SCAN-D4": 2.46, "B2GP-PLYP-D3(BJ)": 2.24, "CCSD(T)": 2.26}, {"member": "e⁻ + CFBr → CBr + F⁻", "ωB97M-V": 1.74, "PBE0-D3(BJ)": 1.72, "r²SCAN-D4": 1.71, "B2GP-PLYP-D3(BJ)": 1.53, "CCSD(T)": 1.59}, {"member": "e⁻ + CFBr2 → CBr2 + F⁻", "ωB97M-V": 0.91, "PBE0-D3(BJ)": 1.15, "r²SCAN-D4": 1.12, "B2GP-PLYP-D3(BJ)": 0.87, "CCSD(T)": 0.78}, {"member": "e⁻ + CFBr3 → CBr3 + F⁻", "ωB97M-V": 1.15, "PBE0-D3(BJ)": 1.05, "r²SCAN-D4": 1.03, "B2GP-PLYP-D3(BJ)": 0.97, "CCSD(T)": 1.06}], "agreement": {"margin": 0.05, "all methods": {"on_each_member's_sign": {"agree": 4, "disagree": 0}, "on_each_pair's_order": {"agree": 5, "disagree": 1}}, "PBE0-D3(BJ) against ωB97M-V": {"on_each_member's_sign": {"agree": 4, "disagree": 0}, "on_each_pair's_order": {"agree": 5, "disagree": 1}, "mean_difference": 0.0625, "mean_absolute_difference_as_percent_of_the_mean_size": 7.9, "mean_absolute_difference_in_changes_between_members_as_percent_of_their_mean_size": 23.1}, "r²SCAN-D4 against ωB97M-V": {"on_each_member's_sign": {"agree": 4, "disagree": 0}, "on_each_pair's_order": {"agree": 5, "disagree": 1}, "mean_difference": 0.03, "mean_absolute_difference_as_percent_of_the_mean_size": 6.8, "mean_absolute_difference_in_changes_between_members_as_percent_of_their_mean_size": 21.3}, "B2GP-PLYP-D3(BJ) against ωB97M-V": {"on_each_member's_sign": {"agree": 4, "disagree": 0}, "on_each_pair's_order": {"agree": 6, "disagree": 0}, "mean_difference": -0.147, "mean_absolute_difference_as_percent_of_the_mean_size": 9.5, "mean_absolute_difference_in_changes_between_members_as_percent_of_their_mean_size": 10.5}, "CCSD(T) against ωB97M-V": {"on_each_member's_sign": {"agree": 4, "disagree": 0}, "on_each_pair's_order": {"agree": 6, "disagree": 0}, "mean_difference": -0.127, "mean_absolute_difference_as_percent_of_the_mean_size": 8.2, "mean_absolute_difference_in_changes_between_members_as_percent_of_their_mean_size": 3.8}}}, {"quantity": "the threshold at 0 K of dissociative ionisation, in eV", "methods_and_checks": ["A threshold is the least energy that an electron has to bring for the parts at rest, with no barrier or resonance calculated, and a negative one means that the step gives out energy. Single points in PySCF, in a triple-zeta basis with diffuse functions (quadruple zeta for CCSD(T)), on ωB97X-D3(BJ) structures, with a shared spin–orbit shift and, unless the value is vertical, zero-point energy. A member may never have been made. Each ion has the lowest form that any start reached. Other isomers weren't searched for, and may lie lower. The check that follows covers only the members that are marked as within it. On 16 measured thresholds of dissociative ionisation (of halomethanes, three hydrides and three carbonyls), ωB97M-V is off by a mean of 0.25 eV (2.1%), which passes the limit of 3% that was set beforehand, as do its trends."], "members": [{"member": "e⁻ + CF → C⁺ + F + 2 e⁻", "ωB97M-V": 17.04, "PBE0-D3(BJ)": 17.25, "r²SCAN-D4": 17.41, "B2GP-PLYP-D3(BJ)": 16.91, "CCSD(T)": 16.81}, {"member": "e⁻ + CFBr → CBr⁺ + F + 2 e⁻", "note": "It's within the check.", "ωB97M-V": 13.76, "PBE0-D3(BJ)": 13.86, "r²SCAN-D4": 13.93, "B2GP-PLYP-D3(BJ)": 13.6, "CCSD(T)": 13.57}, {"member": "e⁻ + CFBr2 → CBr2⁺ + F + 2 e⁻", "ωB97M-V": 13.05, "PBE0-D3(BJ)": 13.0, "r²SCAN-D4": 12.99, "B2GP-PLYP-D3(BJ)": 12.88, "CCSD(T)": 12.96}, {"member": "e⁻ + CFBr3 → CBr3⁺ + F + 2 e⁻", "note": "It's within the check.", "ωB97M-V": 12.27, "PBE0-D3(BJ)": 12.1, "r²SCAN-D4": 12.1, "B2GP-PLYP-D3(BJ)": 12.06, "CCSD(T)": 12.23}], "agreement": {"margin": 0.05, "all methods": {"on_each_member's_sign": {"agree": 4, "disagree": 0}, "on_each_pair's_order": {"agree": 6, "disagree": 0}}, "PBE0-D3(BJ) against ωB97M-V": {"on_each_member's_sign": {"agree": 4, "disagree": 0}, "on_each_pair's_order": {"agree": 6, "disagree": 0}, "mean_difference": 0.0225, "mean_absolute_difference_as_percent_of_the_mean_size": 0.9, "mean_absolute_difference_in_changes_between_members_as_percent_of_their_mean_size": 8.6}, "r²SCAN-D4 against ωB97M-V": {"on_each_member's_sign": {"agree": 4, "disagree": 0}, "on_each_pair's_order": {"agree": 6, "disagree": 0}, "mean_difference": 0.0775, "mean_absolute_difference_as_percent_of_the_mean_size": 1.4, "mean_absolute_difference_in_changes_between_members_as_percent_of_their_mean_size": 12.3}, "B2GP-PLYP-D3(BJ) against ωB97M-V": {"on_each_member's_sign": {"agree": 4, "disagree": 0}, "on_each_pair's_order": {"agree": 6, "disagree": 0}, "mean_difference": -0.167, "mean_absolute_difference_as_percent_of_the_mean_size": 1.2, "mean_absolute_difference_in_changes_between_members_as_percent_of_their_mean_size": 1.7}, "CCSD(T) against ωB97M-V": {"on_each_member's_sign": {"agree": 4, "disagree": 0}, "on_each_pair's_order": {"agree": 6, "disagree": 0}, "mean_difference": -0.137, "mean_absolute_difference_as_percent_of_the_mean_size": 1.0, "mean_absolute_difference_in_changes_between_members_as_percent_of_their_mean_size": 4.5}}}, {"quantity": "the threshold at 0 K of dissociative attachment, with the electron on what remains, in eV", "methods_and_checks": ["A threshold is the least energy that an electron has to bring for the parts at rest, with no barrier or resonance calculated, and a negative one means that the step gives out energy. Single points in PySCF, in a triple-zeta basis with diffuse functions (quadruple zeta for CCSD(T)), on ωB97X-D3(BJ) structures, with a shared spin–orbit shift and, unless the value is vertical, zero-point energy. A member may never have been made. Each ion has the lowest form that any start reached. Other isomers weren't searched for, and may lie lower. Thresholds of attachment aren't checked against measurements."], "members": [{"member": "e⁻ + CF → C⁻ + F", "ωB97M-V": 4.42, "PBE0-D3(BJ)": 4.34, "r²SCAN-D4": 4.26, "B2GP-PLYP-D3(BJ)": 4.41, "CCSD(T)": 4.36}, {"member": "e⁻ + CFBr → CBr⁻ + F", "ωB97M-V": 3.62, "PBE0-D3(BJ)": 3.4, "r²SCAN-D4": 3.37, "B2GP-PLYP-D3(BJ)": 3.42, "CCSD(T)": 3.48}, {"member": "e⁻ + CFBr2 → CBr2⁻ + F", "ωB97M-V": 2.36, "PBE0-D3(BJ)": 2.35, "r²SCAN-D4": 2.32, "B2GP-PLYP-D3(BJ)": 2.28, "CCSD(T)": 2.2}, {"member": "e⁻ + CFBr3 → CBr3⁻ + F", "ωB97M-V": 2.2, "PBE0-D3(BJ)": 2.11, "r²SCAN-D4": 2.05, "B2GP-PLYP-D3(BJ)": 2.06, "CCSD(T)": 2.02}], "agreement": {"margin": 0.05, "all methods": {"on_each_member's_sign": {"agree": 4, "disagree": 0}, "on_each_pair's_order": {"agree": 6, "disagree": 0}}, "PBE0-D3(BJ) against ωB97M-V": {"on_each_member's_sign": {"agree": 4, "disagree": 0}, "on_each_pair's_order": {"agree": 6, "disagree": 0}, "mean_difference": -0.1, "mean_absolute_difference_as_percent_of_the_mean_size": 3.2, "mean_absolute_difference_in_changes_between_members_as_percent_of_their_mean_size": 8.1}, "r²SCAN-D4 against ωB97M-V": {"on_each_member's_sign": {"agree": 4, "disagree": 0}, "on_each_pair's_order": {"agree": 6, "disagree": 0}, "mean_difference": -0.15, "mean_absolute_difference_as_percent_of_the_mean_size": 4.8, "mean_absolute_difference_in_changes_between_members_as_percent_of_their_mean_size": 8.1}, "B2GP-PLYP-D3(BJ) against ωB97M-V": {"on_each_member's_sign": {"agree": 4, "disagree": 0}, "on_each_pair's_order": {"agree": 6, "disagree": 0}, "mean_difference": -0.108, "mean_absolute_difference_as_percent_of_the_mean_size": 3.4, "mean_absolute_difference_in_changes_between_members_as_percent_of_their_mean_size": 8.0}, "CCSD(T) against ωB97M-V": {"on_each_member's_sign": {"agree": 4, "disagree": 0}, "on_each_pair's_order": {"agree": 6, "disagree": 0}, "mean_difference": -0.135, "mean_absolute_difference_as_percent_of_the_mean_size": 4.3, "mean_absolute_difference_in_changes_between_members_as_percent_of_their_mean_size": 4.8}}}]}